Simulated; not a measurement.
{"material": "amorphous SiO₂/largely crystalline HfO₂ with an oxide layer of 50% Ce and 50% Sr", "family": "dipole layers between amorphous silica and largely crystalline hafnia", "design": {"dopant": "Sr", "codopant": "Ce", "share": 50}, "added_cations_1e14_per_cm2": {"Ce": 3.63, "Sr": 3.63}, "method": "Learned potentials made this structure. NEP89 quenched the two films, and PET-MAD relaxed them, and then, with every mass set to 25 u, melted the middle of the stack at 5000 K, held it at 3200 K for 4.5 ps, cooled it to 1400 K in 9 ps and then to 100 K, and relaxed it. r²SCAN at 500 eV (PAW, Γ point, dipole correction) then relaxed it for up to 12 steps, towards 0.12 eV/Å. Atoms tagged 0 stayed where the potentials put them, and those tagged 2 moved as one body. The undoped stacks' and crystalline oxides' values were calculated beforehand in the DFT code, with the same PAW files. A threshold shift is the vacuum step of a blank, which is the same stack with a layer of HfO₂, less this stack's.", "check_against_measurements": "This method missed its check: for six elements, differences between mean shifts were 0.32 V off, where 0.25 was allowed and predicting no change gives 0.44. That supports a large change's direction, and not its size. The other quantities are unchecked. No measured shift was compared for Ce. Measured with Sr alone, in other stacks: the most negative of five caps of unknown dose (Kirsch et al., Applied Physics Letters, 2008), whose shifts were 0.25 to 0.6 V in size (Sivasubramani et al., VLSI Symposium 2007).", "limits": "There is no silicon channel, gate metal or fixed charge, and the layer was put at the interface by hand. The potentials have no explicit long-range electrostatics. PET-MAD's energies favour large dipoles more than r²SCAN's do, so it probably exaggerates differences between layers. The slab's free faces can set its gap. The melt's height is fixed by an assumed volume for each oxide, which the added thickness mostly repeats.", "note": "This is one small glass. Its step scatters from glass to glass by 0.6 to 1.2 V, depending on the layer, so only the mean of many is a prediction. A state's shares are as the DFT code divides it among the atoms, and another division would give other shares.", "zero_of_the_shifts": "The blank only adds HfO₂ to HfO₂, which should shift nothing, yet its vacuum step lies 0.26 ± 0.05 V from that of the stack with no layer, for an unknown cause. So the zero of these shifts is unsure by about that much, and those from the blank were mostly more negative than the measured ones.", "threshold_shift_of_all_cells_V": {"mean": -0.709, "standard_error": 0.071, "cells": 123, "mean_from_the_stack_with_no_layer": -0.44}, "left_out_of_the_mean_because": "the gap was under 0.2 eV", "r2SCAN": {"vacuum_step_hafnia_less_silica_eV": 0.389, "slab_gap_eV": 0.075, "highest_filled_state_shares": {"O": 0.94, "Si": 0.0, "Hf": 0.05, "Sr": 0.0, "Ce": 0.01}, "lowest_empty_state_shares": {"O": 0.03, "Si": 0.0, "Hf": 0.0, "Sr": 0.0, "Ce": 0.96}, "threshold_shift_V": -1.803, "largest_force_left_eV_per_angstrom": 0.115, "dopants": {"Ce": {"effective_coordination_number": 4.92, "oxygen_bond_angstrom": 2.205, "share_of_its_oxygens_on_Si": 0.68, "share_of_its_oxygens_on_Hf": 0.32}, "Sr": {"effective_coordination_number": 4.6, "oxygen_bond_angstrom": 2.502, "share_of_its_oxygens_on_Si": 0.44, "share_of_its_oxygens_on_Hf": 0.69}}, "Si_O_Si_bridges": 37, "oxygens_on_one_Si": 22, "O_O_bonds": 0}, "structure_from_the_learned_potentials": {"cell_angstrom": [10.5, 10.5, 29.0], "elements": "O O O O O Si Si O Si Si Si O Si Si O O O Si O Si Si O O Si Si Si O O O O O Si O O O O O O O O Si O O O Si O O O O O O O O Si O O O Si Si O Si Si Si O Si O Si O O O O O Hf O O O Hf O Hf O O O O O O O Hf O O O Hf Hf O O O O Hf O O O O O O Hf Hf O Hf O Hf O O Hf O O Hf Hf O O Hf O Hf O Hf O Hf O Hf O O Hf O Hf O O Hf O O O O O O O Hf Hf O O Sr O O Sr Sr Ce O O Ce O O Sr O Ce O O O Ce", "tags": "10101100000011110010110100110001001100111010000101011100101101001011011021122222121211221221222121211111111222211122211221121112221212122121121111111111111111111111", "positions_angstrom": [[7.648, 5.275, 12.158], [6.463, 9.793, 5.117], [9.321, 3.344, 12.573], [7.145, 3.904, 5.498], [3.785, 7.154, 14.169], [9.383, 0.859, 8.901], [5.062, 9.721, 5.955], [4.737, 3.018, 6.041], [2.286, 0.317, 6.035], [1.471, 7.931, 7.304], [6.609, 5.971, 8.39], [3.157, 4.156, 7.771], [3.742, 6.444, 12.695], [9.202, 4.741, 11.83], [1.211, 8.002, 8.885], [0.172, 8.719, 11.831], [5.326, 6.929, 8.016], [5.747, 4.28, 6.233], [4.718, 9.366, 13.021], [3.699, 2.698, 7.231], [0.618, 10.188, 11.202], [4.372, 1.122, 10.978], [3.79, 0.089, 5.399], [6.922, 2.701, 17.922], [8.681, 3.822, 6.066], [6.807, 9.943, 8.384], [10.076, 10.318, 9.914], [7.429, 7.91, 12.135], [4.597, 8.189, 5.845], [6.177, 4.528, 7.784], [0.676, 4.201, 8.41], [4.196, 2.397, 10.016], [8.748, 3.639, 7.686], [8.982, 10.395, 5.178], [10.451, 5.692, 12.204], [6.826, 6.265, 9.953], [1.889, 9.407, 6.746], [8.011, 6.479, 7.669], [9.722, 2.278, 9.626], [7.756, 0.701, 8.889], [2.177, 4.23, 9.057], [4.516, 2.015, 8.45], [2.991, 7.48, 11.717], [9.978, 0.842, 7.394], [9.97, 1.032, 5.778], [5.452, 10.163, 7.494], [8.366, 7.775, 5.355], [2.613, 2.95, 10.018], [2.732, 6.909, 7.051], [0.359, 0.786, 12.344], [0.962, 0.732, 5.171], [8.828, 1.538, 15.158], [2.152, 9.977, 10.705], [4.715, 8.51, 14.406], [9.45, 2.54, 5.419], [2.49, 1.681, 6.908], [8.299, 9.611, 14.046], [7.912, 9.303, 5.696], [6.829, 6.546, 11.517], [6.168, 9.314, 9.741], [9.066, 6.73, 6.41], [7.664, 8.142, 13.758], [4.341, 6.862, 6.706], [4.889, 5.607, 5.801], [5.272, 2.493, 15.225], [9.337, 5.275, 5.728], [9.72, 3.746, 8.961], [4.11, 9.281, 15.67], [0.046, 7.358, 6.74], [5.161, 3.51, 10.702], [9.262, 4.748, 10.156], [7.828, 9.237, 7.33], [9.597, 9.379, 22.343], [1.038, 3.671, 18.759], [0.574, 3.775, 15.206], [0.209, 0.629, 22.064], [6.928, 7.629, 23.434], [5.777, 2.379, 23.873], [4.337, 2.377, 22.354], [2.969, 9.37, 23.816], [9.464, 9.277, 20.142], [0.524, 5.879, 23.879], [3.675, 2.385, 20.164], [5.777, 5.882, 23.873], [8.564, 3.009, 17.678], [1.651, 5.967, 19.83], [6.929, 4.13, 23.439], [2.967, 5.874, 23.827], [9.375, 2.322, 20.174], [0.21, 4.127, 22.067], [9.594, 2.379, 22.346], [5.519, 9.274, 18.27], [2.932, 0.627, 21.868], [5.457, 4.127, 22.057], [2.968, 2.37, 23.832], [7.173, 6.927, 17.794], [9.595, 5.879, 22.342], [6.257, 2.303, 16.49], [0.525, 2.376, 23.883], [9.355, 8.451, 16.509], [9.749, 5.311, 17.253], [8.743, 7.112, 14.34], [4.267, 0.292, 18.008], [8.388, 10.28, 16.131], [9.252, 3.41, 15.751], [6.592, 6.288, 20.218], [8.356, 0.523, 19.74], [5.458, 7.625, 22.048], [4.34, 5.875, 22.353], [2.934, 7.615, 21.868], [8.216, 2.383, 23.811], [8.034, 7.438, 19.793], [7.923, 4.782, 15.348], [4.117, 5.854, 20.274], [1.677, 7.624, 23.453], [1.675, 4.124, 23.459], [8.185, 4.129, 21.854], [6.263, 7.944, 14.581], [5.442, 5.779, 18.697], [8.184, 0.633, 21.854], [6.926, 0.63, 23.437], [9.368, 5.883, 20.075], [3.067, 0.5, 19.716], [8.216, 9.38, 23.804], [2.746, 4.253, 19.744], [1.841, 0.724, 18.104], [9.698, 4.1, 19.149], [2.932, 4.117, 21.875], [0.526, 9.377, 23.88], [4.342, 9.375, 22.345], [3.316, 4.901, 12.765], [1.677, 0.625, 23.455], [1.725, 7.721, 17.809], [0.213, 7.63, 22.059], [2.991, 0.304, 16.395], [5.777, 9.379, 23.867], [8.217, 5.883, 23.806], [4.459, 7.568, 18.246], [8.187, 7.627, 21.851], [4.302, 9.408, 20.169], [3.723, 4.705, 18.067], [5.455, 0.629, 22.052], [2.788, 7.544, 19.662], [8.44, 6.472, 16.312], [2.321, 5.532, 9.941], [7.039, 9.29, 19.532], [8.382, 1.158, 12.722], [6.781, 1.462, 18.93], [3.808, 1.795, 15.389], [1.287, 3.163, 12.996], [0.288, 8.694, 14.227], [5.491, 3.924, 12.781], [4.958, 4.045, 14.827], [1.76, 9.331, 19.895], [0.494, 9.363, 18.095], [6.429, 4.09, 18.475], [6.042, 2.04, 13.825], [1.754, 5.288, 16.809], [6.643, 9.844, 16.707], [4.256, 9.519, 10.939], [9.216, 0.321, 17.889], [1.25, 10.029, 15.878], [5.334, 6.346, 12.143], [1.016, 7.024, 10.705]]}, "structure_after_r2SCAN": {"cell_angstrom": [10.5, 10.5, 29.0], "elements": "O O O O O Si Si O Si Si Si O Si Si O O O Si O Si Si O O Si Si Si O O O O O Si O O O O O O O O Si O O O Si O O O O O O O O Si O O O Si Si O Si Si Si O Si O Si O O O O O Hf O O O Hf O Hf O O O O O O O Hf O O O Hf Hf O O O O Hf O O O O O O Hf Hf O Hf O Hf O O Hf O O Hf Hf O O Hf O Hf O Hf O Hf O Hf O O Hf O Hf O O Hf O O O O O O O Hf Hf O O Sr O O Sr Sr Ce O O Ce O O Sr O Ce O O O Ce", "tags": "10101100000011110010110100110001001100111010000101011100101101001011011021122222121211221221222121211111111222211122211221121112221212122121121111111111111111111111", "positions_angstrom": [[7.685, 5.188, 12.134], [6.463, 9.793, 5.117], [9.43, 3.268, 12.518], [7.145, 3.904, 5.498], [3.916, 7.038, 14.124], [9.383, 0.838, 8.9], [5.062, 9.721, 5.955], [4.737, 3.018, 6.041], [2.286, 0.317, 6.035], [1.471, 7.931, 7.304], [6.609, 5.971, 8.39], [3.157, 4.156, 7.771], [3.812, 6.361, 12.639], [9.258, 4.68, 11.844], [1.218, 8.006, 8.881], [0.31, 8.703, 11.802], [5.326, 6.929, 8.016], [5.747, 4.28, 6.233], [4.818, 9.217, 12.929], [3.699, 2.698, 7.231], [0.697, 10.157, 11.108], [4.365, 1.074, 10.962], [3.79, 0.089, 5.399], [7.238, 2.406, 17.84], [8.681, 3.822, 6.066], [6.807, 9.943, 8.384], [10.075, 10.265, 9.877], [7.604, 7.809, 12.042], [4.597, 8.189, 5.845], [6.177, 4.528, 7.784], [0.676, 4.201, 8.41], [4.212, 2.367, 10.022], [8.748, 3.639, 7.686], [8.982, 10.395, 5.178], [10.488, 5.671, 12.202], [6.874, 6.204, 9.935], [1.889, 9.407, 6.746], [8.011, 6.479, 7.669], [9.74, 2.255, 9.612], [7.753, 0.702, 8.88], [2.182, 4.211, 9.058], [4.516, 2.015, 8.45], [2.964, 7.395, 11.74], [9.978, 0.842, 7.394], [9.97, 1.032, 5.778], [5.452, 10.163, 7.494], [8.366, 7.775, 5.355], [2.624, 2.929, 10.016], [2.732, 6.909, 7.051], [0.512, 0.81, 12.187], [0.962, 0.732, 5.171], [9.113, 1.348, 15.09], [2.211, 9.954, 10.536], [4.91, 8.361, 14.321], [9.45, 2.54, 5.419], [2.49, 1.681, 6.908], [8.557, 9.433, 13.962], [7.912, 9.303, 5.696], [6.897, 6.48, 11.493], [6.191, 9.276, 9.722], [9.066, 6.73, 6.41], [7.883, 7.996, 13.674], [4.341, 6.862, 6.706], [4.889, 5.607, 5.801], [5.518, 2.348, 15.18], [9.337, 5.275, 5.728], [9.726, 3.725, 8.959], [4.415, 9.139, 15.602], [0.046, 7.358, 6.74], [5.194, 3.468, 10.697], [9.308, 4.732, 10.162], [7.828, 9.237, 7.33], [10.014, 9.089, 22.208], [1.384, 3.42, 18.648], [0.858, 3.606, 15.05], [0.627, 0.339, 21.929], [7.346, 7.338, 23.299], [6.194, 2.089, 23.738], [4.755, 2.087, 22.219], [3.386, 9.08, 23.681], [9.875, 9.005, 19.994], [0.942, 5.589, 23.744], [4.053, 2.109, 20.013], [6.195, 5.592, 23.738], [8.865, 2.746, 17.591], [2.049, 5.707, 19.68], [7.347, 3.839, 23.304], [3.385, 5.583, 23.692], [9.762, 2.007, 20.044], [0.628, 3.837, 21.932], [10.012, 2.089, 22.211], [5.88, 9.035, 18.169], [3.349, 0.337, 21.733], [5.875, 3.837, 21.922], [3.386, 2.079, 23.697], [7.516, 6.622, 17.653], [10.013, 5.589, 22.207], [6.542, 2.101, 16.387], [0.943, 2.086, 23.748], [9.73, 8.177, 16.366], [10.062, 5.018, 17.11], [8.922, 6.913, 14.212], [4.59, 0.026, 17.869], [8.772, 10.05, 16.042], [9.561, 3.225, 15.686], [6.966, 5.991, 20.078], [8.722, 0.218, 19.622], [5.876, 7.335, 21.913], [4.758, 5.585, 22.218], [3.352, 7.325, 21.733], [8.634, 2.092, 23.676], [8.4, 7.136, 19.694], [8.22, 4.556, 15.227], [4.504, 5.554, 20.128], [2.095, 7.334, 23.318], [2.093, 3.834, 23.324], [8.602, 3.839, 21.719], [6.442, 7.778, 14.411], [5.808, 5.497, 18.555], [8.602, 0.343, 21.719], [7.343, 0.339, 23.302], [9.754, 5.599, 19.935], [3.441, 0.232, 19.593], [8.634, 9.089, 23.669], [3.131, 3.968, 19.613], [2.154, 0.49, 18.018], [10.039, 3.788, 19.074], [3.35, 3.826, 21.74], [0.944, 9.086, 23.745], [4.759, 9.085, 22.21], [3.445, 4.804, 12.735], [2.095, 0.335, 23.32], [2.112, 7.466, 17.667], [0.63, 7.339, 21.924], [3.251, 0.138, 16.31], [6.195, 9.089, 23.732], [8.634, 5.593, 23.671], [4.85, 7.312, 18.114], [8.604, 7.337, 21.717], [4.718, 9.153, 20.034], [4.079, 4.432, 17.916], [5.873, 0.339, 21.917], [3.19, 7.271, 19.536], [8.776, 6.233, 16.202], [2.339, 5.508, 9.944], [7.438, 8.986, 19.396], [8.559, 1.049, 12.758], [7.128, 1.108, 18.773], [4.062, 1.652, 15.302], [1.434, 3.023, 12.848], [0.641, 8.288, 14.215], [5.611, 3.858, 12.781], [5.207, 3.93, 14.827], [2.164, 9.047, 19.779], [0.85, 9.083, 18.028], [6.727, 3.751, 18.469], [6.221, 1.972, 13.711], [2.083, 5.067, 16.742], [7.038, 9.581, 16.596], [4.263, 9.453, 10.896], [9.615, 0.055, 17.782], [1.56, 9.819, 15.705], [5.387, 6.308, 12.058], [0.974, 6.962, 10.672]]}, "run_times": ["melt and quench of 2 cells with the learned potential PET-MAD, 64 runs (164 atoms): 2,319 to 6,924 s each on 4 vCPUs (AMD EPYC, Intel Xeon).", "r²SCAN relaxation, 128 runs (164 atoms): 512 to 8,379 s each on 16 vCPUs (AMD EPYC, Intel Xeon).", "HSE06 single point, 4 runs (164 atoms): 915 to 1,430 s each on 16 vCPUs (Intel Xeon)."]}